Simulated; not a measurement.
{"formula": "Tl2U3NpO12", "space_group": "R-3m", "property": "magnetic ground state among collinear orders", "method": {"name": "r²SCAN", "program": "dft", "known_error": "On compounds of Ce, Yb and the actinides in our tests, it told rightly whether a magnet has a net moment or is an antiferromagnet in 29 of 41, and gave moments to 30 of 43 that have no magnetic order."}, "notes": ["The moments are spins alone, and a site's is that within a sphere whose radius is about 0.4 of its atom's shortest bond.", "The values with spin–orbit coupling rest on a further run, with no atom moved and the spins started along c. All the others leave it out. A small change in an actinide's spin doesn't show that the coupling matters little.", "A partly filled 5f shell has several states in r²SCAN, and a calculation can end in one that is up to 0.1 eV per atom above the lowest, with another gap and another ranking of the magnetic orders.", "The moments on neptunium are the spins alone, without the orbital moment, which opposes the spin and is usually as large or larger. The real moments on neptunium, and their order, may be quite different, or they may vanish.", "r²SCAN puts the filled 5f levels of neptunium too high and the empty ones too low, so the real gap may be much wider than r²SCAN's, as it was by 1.5 to 2 eV in our tests of three dioxides.", "The ground state's two gaps alone don't show whether spin–orbit coupling has inverted the bands.", "With spin–orbit coupling a gap in r²SCAN is usually too narrow, unless the bands are inverted, so it needn't be nearer the real one than the gap without."], "caution": "Some of these results are doubtful; see the notes after them.", "structure": {"cell": {"a": 8.026, "c": 19.399}, "sites": [["Tl", "6c", 0, 0, 0.3174], ["U", "9d", 0.5, 0, 0.5], ["Np", "3a", 0, 0, 0], ["O", "18h", 0.1191, 0.8809, 0.19], ["O", "18h", 0.1312, 0.8688, 0.934]], "relaxed_in": "r²SCAN", "starting_structure": "a calculated one from the Alexandria database"}, "values": {"magnetic_order": "ferromagnetic", "kind_of_order_is_decided_in_this_method": false, "net_moment_μB_per_formula_unit": 3.0, "magnetisation_T": 0.097, "site_moments_μB": {"U": 0.04, "Np": 2.55}, "with_spin_orbit": {"sizes_of_spin_moments_μB": {"Np": 2.39}, "net_spin_moment_μB_per_formula_unit": 2.82}, "without_it_on_the_same_k_points": {"sizes_of_spin_moments_μB": {"Np": 2.55}, "net_spin_moment_μB_per_formula_unit": 3.0}, "list_of_orders": [{"order": "parallel spins", "energy_meV_per_magnetic_atom": 0}, {"order": "spins opposed in 1/3 of the Np–Np pairs at 7.96 Å", "energy_meV_per_magnetic_atom": 0.5}, {"order": "spins opposed in 2/3 of the Np–Np pairs at 7.96 Å", "energy_meV_per_magnetic_atom": 0.9}, {"order": "spins opposed in all of the Np–Np pairs at 7.96 Å", "energy_meV_per_magnetic_atom": 1.2}]}, "ground_state": {"method": "r²SCAN", "program": "dft", "energy_above_hull_meV_per_atom": 72}, "notes_on_the_results": {"notes": ["By their coarse meshes of k-points, the list's energies can be several meV off.", "The magnetic order is undecided, since the lowest states are too close to rank with confidence. One of them has opposed spins and no net moment, and the values are for another. The spins lie 8.0 Å or more apart and hardly couple, so they would be paramagnetic at all but the lowest temperatures.", "This is the lowest state found from five collinear starts. The list's distances and energies, per Np, are from rougher runs with fewer k-points, on the structure relaxed from parallel spins. With the full k-points, and relaxed only where that promised a gain, the best other state lies 0.5 meV per Np higher. The list leaves out the state without moments, which lies at +1696."]}}